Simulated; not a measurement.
{"formula": "BiFe(BO3)2", "space_group": "R-3", "property": "magnetic ground state among collinear orders", "method": {"name": "r²SCAN+U (U = 2.5 eV on Fe)", "program": "dft", "known_error": "On oxides and halides with a U in our tests, it told rightly whether a magnet has a net moment or is an antiferromagnet in 158 of 184, missed measured ordered moments by 0.3 μB on average, and gave an order to 10 of 11 that really have none. Its competing phases and elements may have used one too. Put on one zero, their energies agreed within 0.13 meV per atom in nine of ten, but about one magnetic run in fifty ended in another state."}, "notes": ["The moments are spins alone, and a site's is that within a sphere whose radius is about 0.4 of its atom's shortest bond.", "The values with spin–orbit coupling rest on a further run, with no atom moved and the spins started along c. All the others leave it out.", "In our tests on oxides, the gap in r²SCAN with a U missed measured ones by 0.5 eV on average, and was about as often too wide as too narrow.", "The nearest spins form triangles, whose three spins can't all be opposed. So a non-collinear order, which this search leaves out, may be lower."], "caution": "Some of these results are doubtful; see the notes after them.", "structure": {"cell": {"a": 4.875, "c": 15.823}, "sites": [["Bi", "3a", 0, 0, 0], ["Fe", "3b", 0, 0, 0.5], ["B", "6c", 0, 0, 0.2399], ["O", "18f", 0.0331, 0.4069, 0.9089]], "relaxed_in": "r²SCAN+U (U = 2.5 eV on Fe)", "starting_structure": "a calculated one, made by putting other elements into a structure from the Materials Project or the Crystallography Open Database and relaxing it with the learned potential PET-OMat"}, "values": {"magnetic_order": "antiferromagnetic", "kind_of_order_is_decided_in_this_method": true, "net_moment_μB_per_formula_unit": 0.0, "site_moments_μB": {"Fe": [4.07, -4.07], "O": [0.06, -0.06]}, "with_spin_orbit": {"sizes_of_spin_moments_μB": {"Fe": 4.07}}, "without_it_on_the_same_k_points": {"sizes_of_spin_moments_μB": {"Fe": 4.07}}, "list_of_orders": [{"order": "the ground state's order (spins opposed in 2/3 of the Fe–Fe pairs at 4.87 Å and 1/3 at 5.98 Å)", "energy_meV_per_magnetic_atom": -9.0}, {"order": "spins opposed in 2/3 of the Fe–Fe pairs at 4.87 Å and 2/3 at 5.98 Å", "energy_meV_per_magnetic_atom": -7.0}, {"order": "spins opposed in none of the Fe–Fe pairs at 4.87 Å and all at 5.98 Å", "energy_meV_per_magnetic_atom": -3.1}, {"order": "parallel spins", "energy_meV_per_magnetic_atom": 0}]}, "ground_state": {"method": "r²SCAN+U", "program": "dft", "energy_above_hull_meV_per_atom": 11}, "notes_on_the_results": {"notes": ["By their coarse meshes of k-points, the list's energies can be several meV off.", "Spins are opposed in 2/3 of the Fe–Fe pairs at 4.87 Å and in 1/3 at 5.98 Å. The spins form alternating (101) layers, 4.1 Å apart.", "This is the lowest state found from five collinear starts. The list's distances and energies, per Fe, are from rougher runs with fewer k-points, on the structure relaxed from parallel spins. With the full k-points, and relaxed only where that promised a gain, this state lies 9.0 meV per Fe below parallel spins. Relaxing this order promised next to no gain, so its structure is the one to which the parallel start relaxed. The list leaves out the state without moments, which lies at +2794."]}}